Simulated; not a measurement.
{"formula": "InP0.489Sb0.511", "space_group": "F-43m", "property": "random alloy", "of": {"alloy": "InP1-xSbx", "x": 0.511}, "method": {"name": "r²SCAN+rVV10 on a special quasirandom cell of 90 atoms, at 0 K and without the entropy of mixing; the gap is HSE06's without spin–orbit coupling, self-consistent on one k-point, plus what a dense mesh adds in the end members, and with degenerate band edges averaged", "program": "The DFT code, and icet 4.0 for the arrangement", "known_error": "In our tests on 14 alloys of tetrahedral semiconductors, the gap (with spin–orbit coupling, where that was calculated) was on average 0.2 eV narrower than the measured one (mostly at low temperature); and outside the nitrides the bowing was on average 0.1 eV off, and usually too small."}, "notes": ["The distances are means over each shared site's 4 nearest atoms.", "Our list of phases has no other structure of this formula, so none was compared."], "caution": "Some of these results are doubtful; see the notes after them.", "values": {"band_gap_eV": 0.58, "band_gap_with_spin_orbit_eV": 0.44, "gap_type": "direct", "valence_top_at": "Γ", "conduction_bottom_at": "Γ", "bowing_at_this_x_eV": 1.22, "end_members_gaps_in_this_structure_eV": {"InP": 1.42, "InSb": 0.37}, "mixing_energy_meV_per_atom": 36.6, "interaction_parameter_eV_per_shared_site": 0.293, "formation_energy_eV_per_atom": -0.239, "density_g_per_cm3": 5.35, "volume_Å3_per_atom": 29.83, "volume_above_vegards_law_percent": -0.4, "mean_nearest_neighbour_distances_Å": {"In–P": 2.59, "In–Sb": 2.79}}, "structure": {"cell": {"a": 6.203}, "sites": [["In", "4a", 0, 0, 0], [{"P": 0.489, "Sb": 0.511}, "4c", 0.25, 0.25, 0.25]], "relaxed_in": "r²SCAN+rVV10", "starting_structure": "one between the relaxed InP and InSb, both begun in the structure of InP, which is a measured one from the Crystallography Open Database"}, "ground_state": {"method": "r²SCAN+rVV10", "program": "dft", "energy_above_hull_meV_per_atom": 37}, "notes_on_the_results": {"notes": ["The valence top is the mean of levels that lie up to 0.18 eV apart in this cell.", "The gap with spin–orbit coupling is HSE06's, less the 0.14 eV that the coupling takes from r²SCAN+rVV10's gap in this cell.", "The structure is the supercell's average, in InP's symmetry, and the atoms lie up to 0.36 Å from its sites. A learned potential took the relaxation's first steps, and DFT finished it.", "The formation energy is relative to fcc In, black P (measured enthalpies start from red P or else from white P, which lies higher) and rhombohedral Sb."]}, "run_times": {"this_property": ["r²SCAN+rVV10 single point, 8 runs (2 atoms): from 2 s (9×9×9 k-mesh) to 20 s (360 k-points) on 4 vCPUs, summing to 50 s.", "r²SCAN+rVV10 relaxation, 2 runs (2 atoms, 4 steps): 5 s (6×6×6 k-mesh) and 20 s (11×11×11 k-mesh) on 4 vCPUs.", "r²SCAN+rVV10 relaxation (90 atoms, 2×2×2 k-mesh, 4 steps): 10 min on 16 vCPUs (AMD EPYC).", "r²SCAN+rVV10 single point with band energies, 7 runs (2 atoms): from 2 s (6×6×6 k-mesh, bands at 45 k-points) to 9 s (45 k-points, bands at 3 k-points) on 4 vCPUs, summing to 31 s.", "r²SCAN+rVV10 single point with band energies (90 atoms, 1 k-point, bands at 5 k-points): 4.4 min on 16 vCPUs (AMD EPYC).", "The learned potential PET-MAD, first guess at the structure, which DFT may not use (2 atoms): 13 s on 4 vCPUs (AMD EPYC).", "The learned potential PET-MAD, relaxations of the shaken end members, with the choice of their supercell (90 atoms): 76 s on 4 vCPUs (AMD EPYC).", "HSE06 single point with band energies, 4 runs (2 atoms, bands at 3 k-points): from 11 s (7×7×7 k-mesh) to 64 s (45 k-points) on 16 vCPUs, summing to 1.8 min.", "icet and the learned potential PET-MAD, search for a special quasirandom structure, and its relaxation to start DFT from (90 atoms): 60 s on 4 vCPUs (AMD EPYC).", "r²SCAN+rVV10+SOC single point with band energies, 2 runs (2 atoms, 45 k-points, bands at 3 k-points): 5 to 26 s each on 4 vCPUs.", "r²SCAN+rVV10+SOC single point with band energies (90 atoms, 1 k-point, bands at 1 k-point): 21 min on 32 vCPUs (Intel Xeon).", "HSE06 single point with unfolded bands (90 atoms, 1 k-point, bands at 2 k-points): 29 min on 32 vCPUs (Intel Xeon).", "Together these used 31 vCPU-hours.", "Its runs, timed or not, include those on its pure end members."]}}